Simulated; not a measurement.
{"formula": "MgAlB4", "space_group": "Immm", "property": "relaxed structure and formation energy", "method": {"name": "r²SCAN", "program": "dft", "known_error": "On alloys and other crystals with few anions or none in our tests, it missed measured formation enthalpies by 0.05 eV per atom and volumes by 1.5% on average. Its competing phases and elements may have used any of our builds. Put on one zero, their energies agreed within 0.13 meV per atom in nine of ten, but about one magnetic run in fifty ended in another state."}, "notes": ["A learned potential took the relaxation's first steps, and DFT finished it. No distortion of lower symmetry was looked for, except any that an order of spins or orbitals brings, so the crystal may be unstable against one.", "The hull is built from a list of measured and predicted phases of these elements, in the same method. Most of those were relaxed by a learned potential and then loosely by DFT, which in a few left the potential's cell as it was.", "The states at the Fermi level are averaged over about 0.1 eV.", "The formation energy is relative to hcp Mg, fcc Al and α-rhombohedral B."], "structure": {"cell": {"a": 3.039, "b": 5.252, "c": 6.673}, "sites": [["Mg", "2a", 0, 0, 0], ["Al", "2c", 0.5, 0.5, 0], ["B", "8l", 0, 0.3334, 0.2509]], "relaxed_in": "r²SCAN", "before_relaxation": {"source": "a calculated one from the Open Quantum Materials Database", "space_group": "Immm", "cell": {"a": 3.044, "b": 5.257, "c": 6.683}, "sites": [["Mg", "2a", 0, 0, 0], ["Al", "2c", 0.5, 0.5, 0], ["B", "8l", 0, 0.3335, 0.2503]]}}, "values": {"formation_energy_eV_per_atom": -0.153, "energy_above_hull_meV_per_atom": 29, "cohesive_energy_eV_per_atom": 5.16, "band_gap_eV": 0.0, "states_at_fermi_level_per_eV_per_atom": 0.12, "unenhanced_sommerfeld_coefficient_mJ_per_K2_per_mol_of_atoms": 0.28, "density_g_per_cm3": 2.95, "volume_Å3_per_atom": 8.88, "magnetic_order": "none", "dimensions_of_bonding": 3, "is_polar": false, "nearest_neighbours_Å": {"B–B": 1.75, "Al–B": 2.41, "Mg–B": 2.42}, "neighbours": {"Mg": "12 B at 2.42 Å", "Al": "12 B (4 at 2.41 and 8 at 2.42 Å)", "B": "3 B at 1.75 Å, 3 Al (1 at 2.41 and 2 at 2.42 Å) and 3 Mg at 2.42 Å"}, "shortest_distances_of_other_pairs_Å": {"Mg–Al": 3.03, "Mg–Mg": 3.04, "Al–Al": 3.04}, "lowest_mixture_of_other_formulas": [{"formula": "MgAl2B6", "space_group": "P6/mmm", "share_of_atoms": 0.643, "formation_energy_eV_per_atom": -0.137, "structure_is_from": "Alexandria"}, {"formula": "Mg4AlB10", "space_group": "P6/mmm", "share_of_atoms": 0.357, "formation_energy_eV_per_atom": -0.182, "structure_is_from": "the Materials Project"}], "energy_above_that_mixture_meV_per_atom": 0}, "measured": ["Measured on MgAlB4 (phase not stated): band gap 0 eV (a metal, no gap)."], "notes_on_the_results": {"notes": ["The crystal lies 29 meV per atom above another structure of this formula, one from the Materials Project in space group P6/mmm. That structure has a formation energy of −0.182 eV per atom and 8.9 Å³ per atom, and is listed with 6 atoms in its primitive cell. On its own mesh of k-points, that structure's gap is zero in r²SCAN.", "No moments survive from a start with parallel spins."]}, "run_times": {"relaxation_and_ground_state": ["The learned potential PET-MAD, first guess at the structure, which DFT may not use (6 atoms): 11 s on 4 vCPUs (Intel Xeon).", "r²SCAN single point, 4 runs (6 atoms): from 5 s (576 k-points, light settings) to 12 s (1,728 k-points) on 4 vCPUs, summing to 30 s.", "r²SCAN relaxation (6 atoms, 720 k-points, 5 steps): 8 s on 4 vCPUs (AMD EPYC).", "r²SCAN relaxation (6 atoms, 1,728 k-points, 6 steps): 4 s on 16 vCPUs (AMD EPYC).", "r²SCAN single point with band energies (6 atoms, 864 k-points, bands at 645 k-points): 4 s on 16 vCPUs (AMD EPYC).", "Together these used 5.4 vCPU-minutes."]}}